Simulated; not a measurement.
{"formula": "MgSn2", "space_group": "Fddd", "property": "orbital make-up of the electronic states", "method": {"name": "r²SCAN, with Löwdin's projections of the states", "program": "our DFT code", "known_error": "In our tests on 61 crystals, our DFT code and VASP agreed within 0.05 eV on a centre and 1 point on a share nine times in ten, but another choice of orbitals often changes a share by 10 to 60% of itself, and typically moves a centre by 0.1 eV, or by 0.3 for an early metal's d and 0.7 for a metal's p."}, "notes": ["Our DFT code projects the states on free atoms' orbitals, made orthogonal by Löwdin's method, and our own script averages over energy, so counts and shares are approximate.", "A shell's centre is the mean energy of the middle 80% of its filled states, over all its element's atoms, and its marks are the means around their 10% and 90% points. Its count includes its share of the bonds, so a formally empty shell has one too.", "Energies are from the Fermi level, and states are counted down to −17 eV. A shell may have gaps between its marks, so its centre is a mean and needn't be a level. Weight in a distant band can pull a mark far out, and the centre too.", "Densities of states are of both spins, and are converged to about 5%, except beside narrow peaks and in dips. Those at the Fermi level are averaged over about 0.1 eV, so beside a steep edge they take in its tail.", "The rest of the states lies in shells that aren't named, such as most elements' outer s, or in no orbital, as between the atoms. Most metals' empty p shells aren't projected on, so their neighbours' counts and shares take in part of that weight.", "These states are calculated without spin–orbit coupling, which would split Sn 5p.", "The remaining notes are on the crystal's structure and ground state.", "r²SCAN puts grey tin, the reference for Sn, about 0.1 eV per atom too far below white tin, the metal (against the real difference in Mehl et al., arXiv:2010.07168). So a metal's formation energy can be about 0.1 eV too high for each Sn atom, as our fit to measured intermetallics also finds, with a wide scatter. That changes its energy above the hull only where elemental Sn is a competing phase."], "structure": {"origin_choice": 2, "cell": {"a": 5.943, "b": 9.425, "c": 10.643}, "sites": [["Mg", "8a", 0.125, 0.125, 0.125], ["Sn", "16f", 0.125, 0.4563, 0.125]], "relaxed_in": "r²SCAN", "starting_structure": "a calculated one from the Alexandria database"}, "values": {"filled_shells": {"Sn 5s": {"electrons_per_atom": 1.7, "centre_eV": -6.93, "lower_mark_eV": -10.0, "upper_mark_eV": -2.1}, "Sn 5p": {"electrons_per_atom": 2.8, "centre_eV": -3.18, "lower_mark_eV": -7.9, "upper_mark_eV": -0.7}}, "states_at_the_fermi_level_per_eV_per_atom": 0.43, "mean_states_per_eV_per_atom_in_ranges_from_the_fermi_level": {"−1.5 to 0 eV": 0.41, "−0.3 to 0 eV": 0.4, "0 to 0.3 eV": 0.47, "0 to 1.5 eV": 0.48}, "shares_at_the_fermi_level_percent": {"Sn 5p": 71, "Sn 5s": 12, "the rest": 17}, "states_at_the_fermi_level_per_eV_per_atom_of_its_element": {"Sn 5s": 0.079, "Sn 5p": 0.46}}, "ground_state": {"method": "r²SCAN", "program": "our DFT code", "energy_above_hull_meV_per_atom": 169, "magnetic_order": "none"}, "notes_on_the_results": {"notes": ["Within 1.5 eV of the Fermi level the density of states, per eV and atom and averaged over about 0.1 eV, is highest (0.53) at +0.60 eV. Within 1.5 eV of the Fermi level it is lowest (0.39) at −0.40 eV.", "The remaining notes are on the crystal's structure and ground state.", "Another structure of this formula, one from the Materials Project in space group Cmmm, lies 39 meV per atom below the crystal."]}, "run_times": {"this_property": ["Our DFT code, r²SCAN single point with density of states (6 atoms, 8×8×8 k-mesh, 15×15×15 k-mesh for the density of states): 26 s on 16 vCPUs (Intel Xeon)."]}}